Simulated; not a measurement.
{"formula": "Pr4Pd10In21", "space_group": "C2/m", "property": "plasma frequency and Fermi velocity", "method": {"name": "r²SCAN", "program": "Our DFT code and BoltzTraP2 26.3.1", "known_error": "In our tests on 28 metals, its plasma frequencies missed the measured ones by 13% in the median and were mostly too high, most of all in the magnets Fe and FeSn, at 1.7 and 2.6 times the measured."}, "notes": ["BoltzTraP2 interpolated the bands from 4578 irreducible k-points. The sums over the Fermi surface are at 300 K, without spin–orbit coupling. The plasma frequency is Drude's, unscreened. All electrons are taken to have one mean free path λ, which isn't calculated. Correlations that make electrons heavier are left out.", "The remaining notes are on the crystal's structure and ground state.", "Pr is calculated as trivalent, with its 4f electrons held in the core, so their moment and levels are left out. Its PAW file is pslibrary's, regenerated with an added f projector that was set by agreement with VASP."], "structure": {"cell": {"a": 23.33, "b": 4.536, "c": 17.3, "beta": 124.67}, "sites": [["Pr", "4i", 0.2707, 0, 0.6752], ["Pr", "4i", 0.3784, 0, 0.1676], ["Pd", "4i", 0.0047, 0, 0.686], ["Pd", "4i", 0.1538, 0, 0.3889], ["Pd", "4i", 0.2504, 0, 0.8852], ["Pd", "4i", 0.365, 0, 0.3947], ["Pd", "4i", 0.4755, 0, 0.8896], ["In", "2a", 0, 0, 0], ["In", "4i", 0.0418, 0, 0.8678], ["In", "4i", 0.1016, 0, 0.4978], ["In", "4i", 0.1153, 0, 0.2052], ["In", "4i", 0.1294, 0, 0.6976], ["In", "4i", 0.2017, 0, 0.0008], ["In", "4i", 0.25, 0, 0.2064], ["In", "4i", 0.2988, 0, 0.4957], ["In", "4i", 0.3842, 0, 0.9476], ["In", "4i", 0.4357, 0, 0.7031], ["In", "4i", 0.491, 0, 0.4073]], "relaxed_in": "r²SCAN", "starting_structure": "a measured one from the Crystallography Open Database"}, "values": {"plasma_frequency_eV": 3.37, "rms_fermi_velocity_1e5_m_per_s": 5.39, "resistivity_times_mean_free_path_1e-16_ohm_m2": 25.1, "lowest_plasma_frequency_eV": 1.9, "highest_plasma_frequency_eV": 5.07, "resistivity_times_mean_free_path_along_best_axis_1e-16_ohm_m2": 11.7, "resistivity_times_mean_free_path_along_worst_axis_1e-16_ohm_m2": 64.7}, "ground_state": {"method": "r²SCAN", "program": "our DFT code", "energy_above_hull_meV_per_atom": 0, "magnetic_order_without_4f_moments": "none"}, "notes_on_the_results": {"notes": ["The plasma frequency is 5.07 eV along b, 2.18 at 8° from c and 1.90 at 8° from the normal to the bc plane, with a root mean square of 3.37. On their own k-mesh, these sums have 0.32 states per eV and atom at the Fermi level.", "The resistivity times λ is 11.7 × 10⁻¹⁶ Ω m² along b, 53.8 at 15° from the normal to the ab plane and 64.7 at 15° from a, with a harmonic mean of 25.1."]}, "run_times": {"this_property": ["Our DFT code, r²SCAN single point with band energies, 23 runs (35 atoms, 81 k-points): from 28 s (bands at 36 k-points) to 8.3 min (bands at 508 k-points) on 16 vCPUs, summing to 68 min.", "BoltzTraP2, band interpolation and Boltzmann transport, 5 runs (35 atoms): from 3 s (15 bands, 36 irreducible k-points) to 14 s (16 bands, 1,667 irreducible k-points) on 4 vCPUs (Intel Xeon), summing to 27 s.", "BoltzTraP2, band interpolation and Boltzmann transport (35 atoms, 16 bands, 4,578 irreducible k-points): 47 s on 32 vCPUs (Intel Xeon).", "Together these used 19 vCPU-hours."]}}